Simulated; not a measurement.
{"formula": "Nb5GaAs2", "space_group": "I4/mcm", "property": "electric field gradients and quadrupole couplings", "method": {"name": "r²SCAN", "program": "dft", "known_error": "In our tests on 74 crystals, 83 quadrupole couplings of various elements lay typically 10% from the measured ones, and within 25% four times in five, though small ones can be far off."}, "notes": ["The gradients are for atoms at rest. Vzz is the tensor's principal value of largest size. A coupling is the size of eQVzz/h, for the isotope's tabulated quadrupole moment Q (Stone, IAEA, INDC(NDS)-0833, 2021). A site's number counts its element's sites in the structure's order."], "caution": "Some of these results are doubtful; see the notes after them.", "structure": {"cell": {"a": 10.142, "c": 5.149}, "sites": [["Nb", "4b", 0, 0.5, 0.25], ["Nb", "16k", 0.0759, 0.2236, 0], ["Ga", "4a", 0, 0, 0.25], ["As", "8h", 0.166, 0.666, 0]], "relaxed_in": "r²SCAN", "starting_structure": "a guess, made by putting other elements into another crystal's structure, and relaxing or resizing it with learned potentials"}, "values": {"sites": {"Nb1": {"Vzz_1e21_V_per_m2": -3.42, "asymmetry": 0.0, "isotope": "93Nb", "quadrupole_coupling_size_MHz": 26.5, "highest_NQR_line_MHz": 4.41}, "Nb2": {"Vzz_1e21_V_per_m2": -4.86, "asymmetry": 0.48, "isotope": "93Nb", "quadrupole_coupling_size_MHz": 37.6, "highest_NQR_line_MHz": 6.15}, "Ga": {"Vzz_1e21_V_per_m2": 4.75, "asymmetry": 0.0, "isotope": "69Ga", "quadrupole_coupling_size_MHz": 19.7, "highest_NQR_line_MHz": 9.83}, "As": {"Vzz_1e21_V_per_m2": 10.6, "asymmetry": 0.44, "Vzz_axis": "along c", "isotope": "75As", "quadrupole_coupling_size_MHz": 79.5, "highest_NQR_line_MHz": 41.0}}}, "ground_state": {"method": "r²SCAN", "program": "dft", "energy_above_hull_meV_per_atom": 0, "magnetic_order": "none"}, "notes_on_the_results": {"notes": ["By Löwdin's projections, As's p orbital along the axis of Vzz holds 1.15 electrons, and the two across it 1.23 each on average. These counts move charge from anions to cations, so they compare only between sites with like neighbours, and to about 0.03 electron. In our tests an imbalance of under 0.2 electron followed the gradient poorly.", "At Nb1, Nb2 and Ga, a coarser mesh of k-points may change the gradient by up to a quarter, or by 0.04 × 10²¹ V/m² where it is small."]}, "run_times": {"this_property": ["r²SCAN single point with electric field gradients (16 atoms, 1,029 k-points): 20 s on 16 vCPUs (AMD EPYC).", "r²SCAN single point with electric field gradients (16 atoms, 320 k-points): 26 s on 4 vCPUs (AMD EPYC).", "r²SCAN single point (16 atoms, 320 k-points): 40 s on 4 vCPUs (AMD EPYC).", "Together these used 9.7 vCPU-minutes."]}}